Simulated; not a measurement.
{"formula": "HfFeAs", "space_group": "P4/nmm", "property": "relaxed structure and formation energy", "method": {"name": "r²SCAN", "program": "dft", "known_error": "On magnetic metals in our tests, it missed measured formation enthalpies by 0.08 eV per atom and volumes by 2% on average. Its competing phases and elements may have used any of our builds. Put on one zero, their energies agreed within 0.13 meV per atom in nine of ten, but about one magnetic run in fifty ended in another state."}, "notes": ["A learned potential took the relaxation's first steps, and DFT finished it. No distortion of lower symmetry was looked for, except any that an order of spins or orbitals brings, so the crystal may be unstable against one.", "The values with spin–orbit coupling rest on a further run, with no atom moved and the spins started along c. All the others leave it out.", "The hull is built from a list of measured and predicted phases of these elements, in the same method. Most of those were relaxed by a learned potential and then loosely by DFT, which in a few left the potential's cell as it was.", "In our tests the cohesive energies of 22 transition metals missed by 0.4 eV per atom on average, and a compound carries its elements' errors in proportion.", "The states at the Fermi level are averaged over about 0.1 eV.", "r²SCAN puts the magnetic metals Cr, Fe and Co too low in energy beside many of their compounds, so one that has been made can seem unstable, most of all where that element is among its competing phases. In our tests, the formation energies of CoSb, Co₂P, Zr₂Co, HfCo₂, FeGe, FeSi and Cr₃Si lay about 0.1 to 0.2 eV per atom above measured ones, but those of Pt's alloys with Cr or Fe (CrPt₃, FePt, FePt₃ and Fe₃Pt) lay about as far below.", "In square sheets of Fe in tetrahedra, r²SCAN gives moments that are too large, and often a gap. Real crystals with such sheets are mostly metals, with smaller moments or, as in FeSe and LiFeAs, no magnetic order.", "r²SCAN can give a metal moments that are too large, or that the real one lacks, and can choose the wrong order."], "values": {"formation_energy_eV_per_atom": -0.682, "energy_above_hull_meV_per_atom": 86, "cohesive_energy_eV_per_atom": 5.31, "band_gap_eV": 0.0, "states_at_fermi_level_per_eV_per_atom": 0.31, "unenhanced_sommerfeld_coefficient_mJ_per_K2_per_mol_of_atoms": 0.73, "density_g_per_cm3": 10.89, "volume_Å3_per_atom": 15.71, "magnetic_order": "antiferromagnetic", "kind_of_order_is_decided_in_this_method": true, "net_moment_μB_per_formula_unit": 0.0, "formation_energy_with_spin_orbit_eV_per_atom": -0.681, "band_gap_with_spin_orbit_eV": 0.0, "states_at_fermi_level_with_spin_orbit_per_eV_per_atom": 0.31, "dimensions_of_bonding": 3, "is_polar": false, "nearest_neighbours_Å": {"Fe–As": 2.52, "Hf–As": 2.72}, "neighbours": {"Hf": "5 As (4 at 2.72 and 1 at 2.75 Å), 4 Fe at 3.10 Å and 8 Hf (4 at 3.27 and 4 at 3.68 Å)", "Fe": "4 As at 2.52 Å, 4 Fe at 2.60 Å and 4 Hf at 3.10 Å [FeAs₄ tetrahedron, angles 94 to 118°]", "As": "4 Fe at 2.52 Å and 5 Hf (4 at 2.72 and 1 at 2.75 Å)"}, "lowest_mixture_of_other_formulas": [{"formula": "HfAs", "space_group": "P6_3/mmc", "share_of_atoms": 0.667, "formation_energy_eV_per_atom": -1.151, "structure_is_from": "the Materials Project"}, {"formula": "Fe", "share_of_atoms": 0.333}], "energy_above_that_mixture_meV_per_atom": 86}, "structure": {"origin_choice": 2, "cell": {"a": 3.68, "c": 6.962}, "sites": [["Hf", "2c", 0.25, 0.25, 0.3583], ["Fe", "2a", 0.75, 0.25, 0], ["As", "2c", 0.25, 0.25, 0.7537]], "relaxed_in": "r²SCAN", "before_relaxation": {"source": "a calculated one from the Alexandria database", "space_group": "P4/nmm", "origin_choice": 2, "cell": {"a": 3.794, "c": 6.376}, "sites": [["Hf", "2c", 0.25, 0.25, 0.3253], ["Fe", "2a", 0.75, 0.25, 0], ["As", "2c", 0.25, 0.25, 0.7662]]}}, "notes_on_the_results": {"notes": ["Through its 5 As, Hf shares edges with 8 Hf and 4 Fe, and corners with 4 Hf (Hf–As–Hf 147°) and 12 Fe. Through its 4 As, Fe shares edges with 4 Hf and 4 Fe, and corners with 12 Hf and 4 Fe (Fe–As–Fe 94°).", "The formation energy is relative to hcp Hf, ferromagnetic bcc Fe and black As (not its usual form).", "Another structure of this formula, one built by analogy with a form of HfRuAs, in space group P-62m, lies 4 meV per atom below the crystal, which counts as a tie, and its volume is about 2% smaller."]}, "run_times": {"relaxation_and_ground_state": ["The learned potential PET-OMat, first guess at the structure, which DFT may not use (6 atoms): 7 s on 4 vCPUs (Intel Xeon).", "r²SCAN single point, 13 runs: from 12 s (6 atoms, 486 k-points, light settings) to 69 s (12 atoms, 256 k-points, spin-polarised, light settings) on 4 vCPUs (Intel Xeon), summing to 7.0 min.", "r²SCAN single point, 9 runs (spin-polarised): from 13 s (12 atoms, 243 k-points, light settings) to 76 s (24 atoms, 128 k-points, light settings) on 16 vCPUs (Intel Xeon), summing to 4.8 min.", "r²SCAN relaxation, 4 runs (spin-polarised): from 11 s (6 atoms, 384 k-points, 5 steps) to 49 s (12 atoms, 200 k-points, 7 steps) on 16 vCPUs (Intel Xeon), summing to 1.9 min.", "r²SCAN relaxation, 2 runs (6 atoms): 18 s (392 k-points, 3 steps) and 27 s (384 k-points, 8 steps) on 4 vCPUs (Intel Xeon).", "r²SCAN single point with band energies (12 atoms, 484 k-points, bands at 141 k-points, spin-polarised): 34 s on 16 vCPUs (Intel Xeon).", "r²SCAN single point with density of states (12 atoms, 128 k-points, 1,024-point k-mesh for the density of states, spin-polarised): 25 s on 16 vCPUs (Intel Xeon).", "r²SCAN+SOC single point with density of states (12 atoms, 128 k-points, 1,024-point k-mesh for the density of states): 36 s on 16 vCPUs (AMD EPYC).", "Together these used 2.7 vCPU-hours."]}}